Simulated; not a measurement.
{"formula": "LiNbO3", "space_group": "R3c", "property": "point defect", "of": {"defect": "Zr on Li's site"}, "method": {"name": "HSE06 supercell at one k-point, with the atoms relaxed from where r²SCAN left them after a search in PBEsol, and corrected for its size, with r²SCAN's changes of energy in a larger supercell of 190 atoms", "program": "VASP 6.6.1, with our DFT code for the band gap and the permittivities, and pydefect 0.10.1 for the correction", "known_error": "Twelve levels of V to Ni in five semiconductors, none an oxide or halide, lay 0.2 eV too near the valence band on average and up to 0.75; those tests had no larger supercell, no relaxation in the hybrid and no 4d or 5d guest. This method failed a later check on impurities of many sorts, though it would have passed without the cases in Ge. It missed 11 of 52 measured levels, and we allowed at most a fifth. With each missed one put at a band edge, it was off by 17% of the gap on average, and a guess of mid-gap by 24%. That leaves out 54 more, which it hadn't settled or hadn't been run for. Of the 33 in hosts other than Ge it missed 2, and was off by 9%, against that guess's 24%."}, "notes": ["Charges from +3 to +1 were calculated, in a supercell of 80 atoms whose images lie 10.3 Å apart. There, at one mean-value k-point, away from Γ, VASP relaxed twelve defect structures with PBEsol, and then, with r²SCAN, the best at each charge that the defect held. A relaxation stops, often at its first step in the second functional, once it is predicted to gain under 4 meV more in the first or 8 meV in the second, and that gain is counted. One that runs out of steps may have up to 50 meV left. The size correction (after Kumagai and Oba) uses a static permittivity of 24 to 39 by axis.", "Where Zr has a partly filled d or f shell, its levels are less sure, since its starting structures and spins come from semilocal functionals, and a hybrid too can misplace such a shell.", "Each charge's spin was chosen at a k-point that splits degenerate levels, and in PBEsol unless another came close there, so a higher one may be the true one. Only the nearest neighbours are listed, so longer bonds may be left out.", "In such a compound of Nb, HSE06's gap may be too wide as well as too narrow, and the levels' depths err with it.", "The remaining notes are on the crystal's structure and ground state.", "In a wide-gap oxide of Ti, V, Nb, Ta, Mo or W, the gap in r²SCAN is typically 0 to 15% below the measured edge of absorption, by our tests."], "caution": "Some of these results are doubtful; see the notes after them.", "structure": {"cell": {"a": 5.137, "c": 13.885}, "sites": [["Li", "6a", 0, 0, 0], ["Nb", "6a", 0, 0, 0.2178], ["O", "18b", 0.0448, 0.3436, 0.2808]], "relaxed_in": "r²SCAN", "starting_structure": "a measured one from the Crystallography Open Database"}, "values": {"host_band_gap_eV": 5.12, "stable_charges": null, "transition_levels": [{"charges": "+3/+2", "above_valence_band_eV": 4.06, "below_conduction_band_eV": 1.06}, {"charges": "+2/+1", "above_valence_band_eV": null, "below_conduction_band_eV": null}, {"charges": "+1/0", "above_valence_band_eV": null, "below_conduction_band_eV": null}], "capture_of_a_carrier": {"charge_before": 2, "captures": "hole", "zero_phonon_line_eV": 4.06, "relaxation_energy_eV": 0.52, "mean_phonon_energy_meV": 87, "huang_rhys_factor": 5.9, "classical_barrier_to_nonradiative_capture_eV": 6.05, "emission_peak_if_radiative_eV": 3.54, "emission_width_at_300_K_eV": 0.52}}, "ground_state": {"method": "r²SCAN", "program": "our DFT code", "energy_above_hull_meV_per_atom": 0, "magnetic_order": "none"}, "notes_on_the_results": {"notes": ["VASP then relaxed the perfect cell and three of the defect's structures in HSE06, on the same lattice. The perfect cell's atoms moved by up to 0.03 Å, which gained 0.18 eV, and the defect's structures were given the same moves beforehand. The valence-band top is the perfect cell's highest level, moved by r²SCAN's step from its k-point to the true top. The gap of 5.12 eV is HSE06's by our DFT code on r²SCAN's structure, plus the 0.09 eV by which relaxing widened it at the cell's k-point.", "With r²SCAN, VASP also relaxed the states that are stable or nearly so in a larger supercell, of 190 atoms whose images lie 13.7 Å apart, and corrected them likewise. That changed their energies by +0.14 eV at +3 and +0.02 eV at +2. HSE06 wasn't run in that cell, and its energies at those charges are given the same changes. A still larger cell might move a level by up to as much again, either way.", "As the Fermi level rises through the gap, the defect's charge seems to go from +3 to +2, then +1, then 0. (+3/+2) lies 4.06 eV above the valence-band top and 1.06 eV below the conduction-band bottom. (+2/+1) isn't settled: at a charge of +1, a further electron may well be held like the one before it, but this method can't show by how much. (+1/0) isn't settled: at a charge of +1, a further electron may well be held like the one before it, but this method can't show by how much. It isn't known whether the defect can turn negative.", "Counting from the valence-band top, the study from r²SCAN's energies, in HSE06's gap of 5.03 eV on r²SCAN's structure, has (+3/+2) at 4.21 eV; (+2/+1) not settled; (+1/0) not settled. That study's energy at a charge of +2 isn't plain r²SCAN's, whose self-interaction tends to spread a carrier. The trapped electron's energy is taken from its orbital, as calculated in the same structure without that carrier. Not all of that study's levels are settled.", "At a charge of +3, it has 6 O at 2.04 to 2.18 Å, where Li had 6 O at 2.07 to 2.25 Å. At a charge of +2, with one unpaired electron and 50% of the atoms' spin on one Nb, it has 6 O at 2.01 to 2.18 Å, where Li had 6 O at 2.07 to 2.25 Å.", "The defect's own relaxation in HSE06 gained 0.06 eV at +3 and 0.10 eV at +2. With self-interaction taken out, the study in r²SCAN traps an electron 0.83 eV from the conduction-band bottom, at a charge of +2. Methods can differ by half an eV or more on such a carrier, even on one structure.", "At a charge of +2 the defect can capture a hole from the valence-band top, which frees 4.06 eV. The atoms then move, by 1.6 amu^½ Å in mass-weighted distance, and give 0.52 eV to phonons, so the emission peaks at 3.54 eV. Of that relaxation, 0.17 eV is the correction for the cell's size, mostly for the ions' polarisation beyond it. The motion and its forces are only those within the cell. By the forces that set off that motion, the phonons' mean energy is 87 meV, and so the Huang–Rhys factor is 5.9. That makes the band 0.50 eV wide at half its height in the cold, and 0.52 eV at 300 K. The two states' parabolas cross 6.0 eV up, which is the classical barrier to capture without light. Any error in HSE06's gap passes into these energies. Stiff modes rule the phonons' mean energy, so the Huang–Rhys factor is a lower bound. This isn't the light of a transition within Zr's own d or f shells, which wasn't calculated. In our one test, HSE06 put the emission of C in GaN 0.6 eV too low.", "This defect has no settled list of stable charges in HSE06 or DD-RSH-CAM, so the functionals aren't compared on those, or on whether it has donor or acceptor levels. The one level that can be compared is (+3/+2): r²SCAN, HSE06 and DD-RSH-CAM put it 84%, 79% and 76% of the way up their gaps, and differ by 8% of the gap. Levels that aren't settled in r²SCAN, HSE06 or DD-RSH-CAM are left out of this comparison, and the functionals may differ more on those. These results aren't independent: each hybrid starts from r²SCAN's structures and spins and tries no other charge, and r²SCAN takes HSE06's band edges.", "Across a series of dopants on Li's site in this crystal, r²SCAN, HSE06 and DD-RSH-CAM mostly agree on the trend of the levels that all three give as values. Among 10 dopants, 13 pairs of those levels have the same charges and lie at least 5% of the gap apart in some functional, and all three put 11 of these pairs in the same order. That leaves out any level that one of them doesn't settle, on which they may agree less. On whether a dopant can turn positive, negative, both or neither anywhere in the gap, they agree for 7 of the 7 whose stable charges all three give."]}, "run_times": {"this_property": ["Our DFT code, r²SCAN single point (10 atoms, 108 k-points): 6 s on 4 vCPUs (AMD EPYC).", "Our DFT code, HSE06 single point with band energies (10 atoms, 4×4×4 k-mesh, bands at 5 k-points): 23 s on 16 vCPUs (AMD EPYC).", "Our DFT code, r²SCAN single point with band energies (10 atoms, 6×6×6 k-mesh, bands at 4 k-points): 8 s on 4 vCPUs (AMD EPYC).", "Our DFT code, r²SCAN DFPT Γ-point phonons, permittivity and Born charges with their ground state (10 atoms, 108 k-points, further k-points of its own for the field's response): 26 s on 4 vCPUs (AMD EPYC 9R45).", "pydefect, finite-size charge corrections, 29 runs: 2 to 4 s each on 4 vCPUs, summing to 71 s.", "Its runs, timed or not, include those on the perfect crystal, and the semilocal search for the defect's structures."]}}